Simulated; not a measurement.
{"material": "amorphous SiO₂/largely crystalline HfO₂ with an oxide layer of 75% Sn and 25% Ti", "family": "dipole layers between amorphous silica and largely crystalline hafnia", "design": {"dopant": "Ti", "codopant": "Sn", "share": 75}, "added_cations_1e14_per_cm2": {"Sn": 5.44, "Ti": 1.81}, "method": "Learned potentials made this structure. NEP89 quenched the two films, and PET-MAD relaxed them, and then, with every mass set to 25 u, melted the middle of the stack at 5000 K, held it at 3200 K for 4.5 ps, cooled it to 1400 K in 9 ps and then to 100 K, and relaxed it. r²SCAN at 500 eV (PAW, Γ point, dipole correction) then relaxed it for up to 12 steps, towards 0.12 eV/Å. Atoms tagged 0 stayed where the potentials put them, and those tagged 2 moved as one body. The undoped stacks' and crystalline oxides' values were calculated beforehand in the DFT code, with the same PAW files. A threshold shift is the vacuum step of a blank, which is the same stack with a layer of HfO₂, less this stack's.", "check_against_measurements": "This method missed its check: for six elements, differences between mean shifts were 0.32 V off, where 0.25 was allowed and predicting no change gives 0.44. That supports a large change's direction, and not its size. The other quantities are unchecked. No measured shift was compared for Sn. Measured with Ti alone, in other stacks: about +0.25 V for 1 nm of its oxide (Maeng et al., Applied Physics Letters 96, 082905, 2010).", "limits": "There is no silicon channel, gate metal or fixed charge, and the layer was put at the interface by hand. The potentials have no explicit long-range electrostatics. PET-MAD's energies favour large dipoles more than r²SCAN's do, so it probably exaggerates differences between layers. The slab's free faces can set its gap. The melt's height is fixed by an assumed volume for each oxide, which the added thickness mostly repeats.", "note": "This is one small glass. Its step scatters from glass to glass by 0.6 to 1.2 V, depending on the layer, so only the mean of many is a prediction. A state's shares are as the DFT code divides it among the atoms, and another division would give other shares.", "zero_of_the_shifts": "The blank only adds HfO₂ to HfO₂, which should shift nothing, yet its vacuum step lies 0.26 ± 0.05 V from that of the stack with no layer, for an unknown cause. So the zero of these shifts is unsure by about that much, and those from the blank were mostly more negative than the measured ones. This layer's mean shift is negative from the blank and positive from the stack with no layer, so the calculation doesn't show which way it moves a threshold.", "threshold_shift_of_all_cells_V": {"mean": -0.177, "standard_error": 0.064, "cells": 120, "mean_from_the_stack_with_no_layer": 0.059}, "r2SCAN": {"vacuum_step_hafnia_less_silica_eV": -2.955, "slab_gap_eV": 3.001, "highest_filled_state_shares": {"O": 0.96, "Si": 0.03, "Hf": 0.0, "Sn": 0.0, "Ti": 0.0}, "lowest_empty_state_shares": {"O": 0.33, "Si": 0.0, "Hf": 0.09, "Sn": 0.09, "Ti": 0.49}, "threshold_shift_V": 1.54, "largest_force_left_eV_per_angstrom": 0.065, "dopants": {"Sn": {"effective_coordination_number": 5.22, "oxygen_bond_angstrom": 2.035, "share_of_its_oxygens_on_Si": 0.34, "share_of_its_oxygens_on_Hf": 0.72}, "Ti": {"effective_coordination_number": 4.67, "oxygen_bond_angstrom": 1.891, "share_of_its_oxygens_on_Si": 0.1, "share_of_its_oxygens_on_Hf": 0.7}}, "Si_O_Si_bridges": 42, "oxygens_on_one_Si": 12, "O_O_bonds": 0}, "structure_from_the_learned_potentials": {"cell_angstrom": [10.5, 10.5, 29.0], "elements": "O O O O O Si Si O Si Si Si O Si Si O O O Si O Si Si O O Si Si Si O O O O O Si O O O O O O O O Si O O O Si O O O O O O O O Si O O O Si Si O Si Si Si O Si O Si O O O O O Hf O O O Hf O Hf O O O O O O O Hf O O O Hf Hf O O O O Hf O O O O O O Hf Hf O Hf O Hf O O Hf O O Hf Hf O O Hf O Hf O Hf O Hf O Hf O O Hf O Hf O O Hf O O O O O O O Hf Hf Sn O O Ti Sn O Sn O Sn O O Sn O O Sn O O O Ti O O O O O", "tags": "101011000000111100101101001100010011001110100001010111001011010010110110211222221212112212212221212111111112222111222112211211122212121221211211111111111111111111111111", "positions_angstrom": [[0.679, 6.696, 11.158], [6.463, 9.793, 5.06], [3.427, 6.913, 13.339], [7.145, 3.904, 5.441], [6.67, 4.254, 11.888], [9.138, 0.948, 8.786], [5.062, 9.721, 5.898], [4.737, 3.018, 5.984], [2.286, 0.317, 5.978], [1.471, 7.931, 7.247], [6.609, 5.971, 8.333], [3.157, 4.156, 7.714], [6.252, 8.546, 12.475], [9.635, 6.333, 10.812], [1.248, 7.879, 8.848], [8.608, 5.992, 12.033], [5.326, 6.929, 7.959], [5.747, 4.28, 6.176], [0.454, 2.623, 16.885], [3.699, 2.698, 7.174], [1.891, 7.07, 10.101], [4.947, 2.193, 10.86], [3.79, 0.089, 5.342], [7.04, 5.747, 11.516], [8.681, 3.822, 6.009], [6.807, 9.943, 8.327], [9.298, 10.228, 9.889], [5.095, 9.317, 11.651], [4.597, 8.189, 5.788], [6.177, 4.528, 7.727], [0.676, 4.201, 8.353], [3.802, 1.796, 9.842], [8.748, 3.639, 7.629], [8.982, 10.395, 5.121], [2.255, 2.411, 14.856], [6.826, 5.94, 9.914], [1.889, 9.407, 6.689], [8.011, 6.479, 7.612], [9.646, 2.297, 9.549], [7.52, 0.914, 8.534], [2.177, 4.206, 8.992], [4.516, 2.015, 8.393], [6.189, 6.934, 12.215], [9.978, 0.842, 7.337], [9.97, 1.032, 5.721], [5.452, 10.163, 7.437], [8.366, 7.775, 5.298], [2.506, 2.843, 9.854], [2.732, 6.909, 6.994], [3.034, 8.063, 10.639], [0.962, 0.732, 5.114], [2.66, 9.806, 12.529], [0.467, 8.569, 14.166], [3.549, 9.506, 11.211], [9.45, 2.54, 5.362], [2.49, 1.681, 6.851], [7.676, 4.027, 14.797], [7.912, 9.303, 5.639], [8.307, 9.062, 10.471], [6.875, 9.08, 9.652], [9.066, 6.73, 6.353], [3.598, 5.338, 13.643], [4.341, 6.862, 6.649], [4.889, 5.607, 5.744], [6.71, 9.774, 17.573], [9.337, 5.275, 5.671], [9.727, 3.782, 8.896], [9.056, 7.681, 10.139], [0.046, 7.358, 6.683], [2.488, 5.612, 9.722], [9.434, 4.998, 9.909], [7.828, 9.237, 7.273], [9.574, 9.494, 22.4], [9.291, 4.254, 18.239], [1.976, 9.208, 19.058], [0.187, 0.744, 22.12], [6.906, 7.743, 23.491], [5.754, 2.494, 23.93], [4.315, 2.492, 22.411], [2.946, 9.485, 23.873], [4.137, 5.959, 20.356], [0.502, 5.994, 23.936], [1.707, 6.263, 19.509], [5.755, 5.997, 23.93], [2.709, 5.005, 14.994], [5.083, 6.271, 15.994], [6.907, 4.244, 23.496], [2.945, 5.988, 23.884], [7.465, 6.073, 16.404], [0.188, 4.242, 22.124], [9.572, 2.494, 22.403], [8.18, 7.623, 19.826], [2.909, 0.742, 21.925], [5.435, 4.242, 22.114], [2.946, 2.484, 23.889], [6.614, 2.509, 19.928], [9.573, 5.994, 22.399], [3.853, 2.476, 20.036], [0.503, 2.491, 23.94], [8.431, 7.451, 14.525], [10.483, 4.376, 14.535], [7.101, 9.253, 19.087], [3.342, 4.401, 12.353], [5.226, 2.528, 18.298], [9.886, 8.409, 15.743], [6.518, 0.844, 17.981], [3.029, 9.26, 17.078], [5.436, 7.74, 22.105], [4.318, 5.99, 22.41], [2.912, 7.73, 21.925], [8.194, 2.498, 23.868], [6.159, 4.452, 15.911], [2.49, 7.69, 15.869], [7.888, 9.208, 16.527], [1.655, 7.739, 23.51], [1.653, 4.239, 23.516], [8.162, 4.244, 21.911], [3.724, 7.524, 17.997], [2.85, 4.433, 19.755], [8.162, 0.748, 21.911], [6.903, 0.744, 23.494], [9.444, 5.948, 20.238], [2.919, 0.603, 19.764], [8.194, 9.494, 23.861], [0.043, 5.858, 18.35], [6.625, 3.903, 17.886], [3.89, 1.447, 15.102], [2.91, 4.232, 21.932], [0.504, 9.492, 23.937], [4.319, 9.49, 22.402], [1.533, 5.032, 17.169], [1.655, 0.74, 23.512], [3.924, 4.316, 18.055], [0.19, 7.744, 22.116], [7.797, 4.297, 19.625], [5.755, 9.494, 23.924], [8.194, 5.998, 23.863], [9.344, 9.606, 20.33], [8.165, 7.742, 21.908], [4.115, 9.499, 20.313], [5.067, 2.622, 16.255], [5.433, 0.744, 22.109], [7.88, 0.901, 19.779], [3.156, 7.658, 19.881], [0.036, 9.818, 18.682], [1.074, 3.664, 19.438], [3.25, 10.026, 15.223], [10.425, 2.538, 18.581], [6.56, 7.728, 15.596], [3.371, 0.232, 10.137], [3.251, 5.982, 16.718], [6.979, 6.124, 19.568], [2.426, 8.51, 13.98], [0.77, 9.574, 16.821], [9.727, 7.853, 18.448], [5.048, 3.318, 12.415], [5.942, 8.774, 14.054], [9.165, 2.491, 20.222], [8.934, 5.526, 14.979], [3.655, 0.697, 17.872], [9.2, 0.822, 18.267], [5.413, 9.117, 16.84], [1.245, 3.733, 15.602], [1.031, 1.035, 19.323], [10.166, 6.544, 16.344], [4.94, 1.731, 13.564], [5.062, 4.657, 14.091], [7.735, 9.117, 11.997]]}, "structure_after_r2SCAN": {"cell_angstrom": [10.5, 10.5, 29.0], "elements": "O O O O O Si Si O Si Si Si O Si Si O O O Si O Si Si O O Si Si Si O O O O O Si O O O O O O O O Si O O O Si O O O O O O O O Si O O O Si Si O Si Si Si O Si O Si O O O O O Hf O O O Hf O Hf O O O O O O O Hf O O O Hf Hf O O O O Hf O O O O O O Hf Hf O Hf O Hf O O Hf O O Hf Hf O O Hf O Hf O Hf O Hf O Hf O O Hf O Hf O O Hf O O O O O O O Hf Hf Sn O O Ti Sn O Sn O Sn O O Sn O O Sn O O O Ti O O O O O", "tags": "101011000000111100101101001100010011001110100001010111001011010010110110211222221212112212212221212111111112222111222112211211122212121221211211111111111111111111111111", "positions_angstrom": [[0.645, 6.718, 11.162], [6.463, 9.793, 5.06], [3.412, 7.209, 13.592], [7.145, 3.904, 5.441], [6.57, 4.388, 12.028], [9.135, 0.964, 8.78], [5.062, 9.721, 5.898], [4.737, 3.018, 5.984], [2.286, 0.317, 5.978], [1.471, 7.931, 7.247], [6.609, 5.971, 8.333], [3.157, 4.156, 7.714], [6.237, 8.656, 12.524], [9.602, 6.359, 10.806], [1.267, 7.908, 8.856], [8.574, 6.045, 12.036], [5.326, 6.929, 7.959], [5.747, 4.28, 6.176], [0.36, 3.098, 17.185], [3.699, 2.698, 7.174], [1.872, 7.115, 10.132], [4.84, 2.376, 10.966], [3.79, 0.089, 5.342], [7.0, 5.841, 11.548], [8.681, 3.822, 6.009], [6.807, 9.943, 8.327], [9.29, 10.255, 9.9], [5.066, 9.398, 11.704], [4.597, 8.189, 5.788], [6.177, 4.528, 7.727], [0.676, 4.201, 8.353], [3.801, 1.872, 9.867], [8.748, 3.639, 7.629], [8.982, 10.395, 5.121], [2.162, 2.81, 15.17], [6.788, 5.952, 9.935], [1.889, 9.407, 6.689], [8.011, 6.479, 7.612], [9.636, 2.313, 9.552], [7.516, 0.921, 8.53], [2.175, 4.25, 8.984], [4.516, 2.015, 8.393], [6.182, 7.048, 12.264], [9.978, 0.842, 7.337], [9.97, 1.032, 5.721], [5.452, 10.163, 7.437], [8.366, 7.775, 5.298], [2.499, 2.906, 9.87], [2.732, 6.909, 6.994], [2.954, 8.142, 10.754], [0.962, 0.732, 5.114], [2.669, 9.973, 12.615], [0.495, 8.948, 14.413], [3.516, 9.588, 11.28], [9.45, 2.54, 5.362], [2.49, 1.681, 6.851], [7.695, 4.422, 15.13], [7.912, 9.303, 5.639], [8.286, 9.106, 10.484], [6.856, 9.101, 9.666], [9.066, 6.73, 6.353], [3.587, 5.638, 13.899], [4.341, 6.862, 6.649], [4.889, 5.607, 5.744], [6.612, 10.197, 17.786], [9.337, 5.275, 5.671], [9.722, 3.796, 8.897], [9.019, 7.716, 10.155], [0.046, 7.358, 6.683], [2.482, 5.658, 9.732], [9.415, 5.021, 9.905], [7.828, 9.237, 7.273], [9.399, 9.95, 22.698], [9.162, 4.707, 18.513], [1.842, 9.66, 19.368], [0.012, 1.2, 22.419], [6.731, 8.2, 23.789], [5.58, 2.95, 24.228], [4.14, 2.948, 22.709], [2.771, 9.942, 24.171], [3.989, 6.408, 20.658], [0.327, 6.45, 24.234], [1.581, 6.712, 19.816], [5.58, 6.453, 24.228], [2.728, 5.348, 15.295], [5.033, 6.66, 16.244], [6.732, 4.701, 23.794], [2.77, 6.445, 24.182], [7.388, 6.507, 16.626], [0.013, 4.698, 22.422], [9.397, 2.95, 22.701], [8.051, 8.058, 20.125], [2.734, 1.198, 22.223], [5.26, 4.698, 22.413], [2.771, 2.94, 24.187], [6.483, 2.941, 20.198], [9.398, 6.45, 22.697], [3.718, 2.921, 20.334], [0.328, 2.947, 24.238], [8.415, 7.852, 14.729], [10.477, 4.873, 14.831], [6.993, 9.637, 19.289], [3.242, 4.697, 12.622], [5.118, 2.974, 18.564], [9.839, 8.871, 15.917], [6.415, 1.257, 18.249], [2.922, 9.699, 17.318], [5.261, 8.196, 22.403], [4.143, 6.446, 22.708], [2.737, 8.186, 22.223], [8.019, 2.954, 24.166], [6.096, 4.839, 16.117], [2.508, 8.106, 16.095], [7.791, 9.638, 16.73], [1.48, 8.195, 23.808], [1.478, 4.695, 23.814], [7.988, 4.7, 22.209], [3.599, 7.969, 18.282], [2.726, 4.879, 20.048], [7.987, 1.204, 22.209], [6.728, 1.201, 23.792], [9.293, 6.377, 20.537], [2.795, 1.052, 20.042], [8.019, 9.951, 24.159], [-0.057, 6.296, 18.646], [6.499, 4.353, 18.151], [3.806, 1.859, 15.352], [2.735, 4.688, 22.23], [0.329, 9.948, 24.236], [4.144, 9.946, 22.7], [1.452, 5.506, 17.436], [1.48, 1.196, 23.81], [3.804, 4.739, 18.358], [0.016, 8.201, 22.414], [7.661, 4.746, 19.892], [5.58, 9.95, 24.222], [8.02, 6.454, 24.161], [9.193, 10.082, 20.622], [7.99, 8.198, 22.207], [3.976, 9.952, 20.616], [4.982, 3.032, 16.516], [5.258, 1.2, 22.407], [7.763, 1.336, 20.045], [3.023, 8.11, 20.166], [-0.09, 10.245, 18.96], [0.927, 4.153, 19.716], [3.136, 10.446, 15.448], [10.303, 2.992, 18.864], [6.501, 8.135, 15.787], [3.386, 0.312, 10.202], [3.21, 6.402, 16.988], [6.842, 6.565, 19.86], [2.451, 8.847, 14.182], [0.674, 9.971, 17.103], [9.637, 8.285, 18.82], [4.886, 3.565, 12.492], [5.913, 8.948, 14.108], [9.023, 2.935, 20.505], [8.902, 5.963, 15.29], [3.546, 1.108, 18.156], [9.096, 1.262, 18.537], [5.323, 9.544, 17.024], [1.197, 4.172, 15.899], [0.907, 1.483, 19.603], [10.075, 7.045, 16.666], [4.78, 2.083, 13.766], [5.055, 4.965, 14.29], [7.714, 9.206, 12.017]]}, "run_times": ["melt and quench of 2 cells with the learned potential PET-MAD, 64 runs (168 atoms): 2,033 to 5,583 s each on 4 vCPUs (AMD EPYC, Intel Xeon).", "r²SCAN relaxation, 127 runs (168 atoms): 109 to 1,089 s each on 16 vCPUs (AMD EPYC, Intel Xeon).", "HSE06 single point, 3 runs (168 atoms): 490 to 1,494 s each on 16 vCPUs (AMD EPYC, Intel Xeon)."]}